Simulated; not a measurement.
{"series": "Capture at the levels of Si_In–v_In in bixbyite In₂O₃", "what_changes": "the charge", "about": "These values are gathered from the members' own records, and the series may have further members that aren't given here. A pair of members is compared in the methods that have both. The methods disagree on it if two put it in opposite orders, each by more than any stated margin, and it's otherwise too close to tell if one is within that margin. Signs are counted likewise. A percentage is null where the mean size is within the margin. Agreement between methods doesn't show that they're right.", "quantities": [{"quantity": "the level above the valence band, in eV", "methods_and_checks": ["DFT, in supercells of 120 to 224 sites, with the screened hybrid HSE06, r²SCAN with 1/ε∞ of exact exchange (DD-r²SCAN), the middle-range hybrid HISS and plain r²SCAN. Each has its own band edges and its own curves, along the line between the two charges' minima. A small v is a vacancy. HSE06's levels passed their lab check, missing 55 measured ones, mostly in Si, Ge and GaN, by 0.13 eV on average (10% of the gap), while HISS's and r²SCAN's failed it. HSE06's differences within a host missed by 0.14 eV, nearly their own mean size, its only three in oxides were about 0.4 eV too shallow, and no gate oxide or silicon nitride was checked."], "members": [{"member": "(+3/+2)", "note": "It lies on site 2 of In's 2 kinds (6 O at a mean 2.19 Å in the crystal) and site 2 of In's 2 kinds (6 O at a mean 2.19 Å in the crystal). Its own record has further notes. It's outside the gap in r²SCAN."}, {"member": "(+2/+1)", "note": "It lies on site 2 of In's 2 kinds (6 O at a mean 2.19 Å in the crystal) and site 2 of In's 2 kinds (6 O at a mean 2.19 Å in the crystal). Its own record has further notes."}, {"member": "(+1/0)", "note": "It lies on site 2 of In's 2 kinds (6 O at a mean 2.19 Å in the crystal) and site 2 of In's 2 kinds (6 O at a mean 2.19 Å in the crystal). 0 is never the stable charge. Its own record has further notes.", "HSE06": 1.96, "DD-r²SCAN": 2.43, "HISS": 2.45, "r²SCAN": 1.16}, {"member": "(-1/-2)", "note": "It lies on site 1 of In's 2 kinds (6 O at a mean 2.18 Å in the crystal) and site 2 of In's 2 kinds (6 O at a mean 2.19 Å in the crystal). -1 is never the stable charge. Its own record has further notes.", "HSE06": 1.57, "DD-r²SCAN": 2.12, "HISS": 2.05, "r²SCAN": 0.92}]}, {"quantity": "the mean of the two charges' relaxation energies, in eV", "methods_and_checks": ["DFT, in supercells of 120 to 224 sites, with the screened hybrid HSE06, r²SCAN with 1/ε∞ of exact exchange (DD-r²SCAN), the middle-range hybrid HISS and plain r²SCAN. Each has its own band edges and its own curves, along the line between the two charges' minima. A small v is a vacancy. These missed their lab check: 20 in HSE06, mostly in GaN, were too large by 0.17 eV on average (53% of their mean), as an offset and not a factor, though changes within a host were good to 28%."], "members": [{"member": "(+3/+2)", "note": "It lies on site 2 of In's 2 kinds (6 O at a mean 2.19 Å in the crystal) and site 2 of In's 2 kinds (6 O at a mean 2.19 Å in the crystal). Its own record has further notes. HSE06's and r²SCAN's rest on an extended curve.", "HSE06": 1.07, "DD-r²SCAN": 1.16, "HISS": 1.26, "r²SCAN": 0.6}, {"member": "(+2/+1)", "note": "It lies on site 2 of In's 2 kinds (6 O at a mean 2.19 Å in the crystal) and site 2 of In's 2 kinds (6 O at a mean 2.19 Å in the crystal). Its own record has further notes. r²SCAN's rests on an extended curve. In HSE06, DD-r²SCAN and r²SCAN Si_In–v_In(+1) changes its electronic state on the way to the conduction band, probably as its remaining hole hops to the carrier's atom.", "HSE06": 1.01, "DD-r²SCAN": 1.16, "HISS": 1.28, "r²SCAN": 0.55}, {"member": "(+1/0)", "note": "It lies on site 2 of In's 2 kinds (6 O at a mean 2.19 Å in the crystal) and site 2 of In's 2 kinds (6 O at a mean 2.19 Å in the crystal). 0 is never the stable charge. Its own record has further notes.", "HSE06": 1.42, "DD-r²SCAN": 1.51, "HISS": 1.6, "r²SCAN": 1.07}, {"member": "(-1/-2)", "note": "It lies on site 1 of In's 2 kinds (6 O at a mean 2.18 Å in the crystal) and site 2 of In's 2 kinds (6 O at a mean 2.19 Å in the crystal). -1 is never the stable charge. Its own record has further notes.", "HSE06": 1.4, "DD-r²SCAN": 1.49, "HISS": 1.56}]}, {"quantity": "the classical barrier to capturing an electron, in eV, where the level is in the gap and the curves give one under 2.5", "methods_and_checks": ["DFT, in supercells of 120 to 224 sites, with the screened hybrid HSE06, r²SCAN with 1/ε∞ of exact exchange (DD-r²SCAN), the middle-range hybrid HISS and plain r²SCAN. Each has its own band edges and its own curves, along the line between the two charges' minima. A small v is a vacancy. These missed their lab check: half of 16 in HSE06 were 0.12 to 2.3 eV where the measured activation energy is under 0.09, so a high one doesn't show that the real capture is slow."], "members": [{"member": "(+3/+2)", "note": "It lies on site 2 of In's 2 kinds (6 O at a mean 2.19 Å in the crystal) and site 2 of In's 2 kinds (6 O at a mean 2.19 Å in the crystal). Its own record has further notes. HSE06's, DD-r²SCAN's and HISS's rest on an extended curve."}, {"member": "(+2/+1)", "note": "It lies on site 2 of In's 2 kinds (6 O at a mean 2.19 Å in the crystal) and site 2 of In's 2 kinds (6 O at a mean 2.19 Å in the crystal). Its own record has further notes. DD-r²SCAN's rests on an extended curve. In HSE06, DD-r²SCAN and r²SCAN Si_In–v_In(+1) changes its electronic state on the way to the conduction band, probably as its remaining hole hops to the carrier's atom."}, {"member": "(+1/0)", "note": "It lies on site 2 of In's 2 kinds (6 O at a mean 2.19 Å in the crystal) and site 2 of In's 2 kinds (6 O at a mean 2.19 Å in the crystal). 0 is never the stable charge. Its own record has further notes.", "DD-r²SCAN": 0.03, "HISS": 0.04}, {"member": "(-1/-2)", "note": "It lies on site 1 of In's 2 kinds (6 O at a mean 2.18 Å in the crystal) and site 2 of In's 2 kinds (6 O at a mean 2.19 Å in the crystal). -1 is never the stable charge. Its own record has further notes.", "HSE06": 0.07, "DD-r²SCAN": 0.02, "HISS": 0.01, "r²SCAN": 0.08}]}, {"quantity": "the classical barrier to capturing a hole, in eV, where the level is in the gap and the curves give one under 2.5", "methods_and_checks": ["DFT, in supercells of 120 to 224 sites, with the screened hybrid HSE06, r²SCAN with 1/ε∞ of exact exchange (DD-r²SCAN), the middle-range hybrid HISS and plain r²SCAN. Each has its own band edges and its own curves, along the line between the two charges' minima. A small v is a vacancy. These missed their lab check: half of 16 in HSE06 were 0.12 to 2.3 eV where the measured activation energy is under 0.09, so a high one doesn't show that the real capture is slow."], "members": [{"member": "(+3/+2)", "note": "It lies on site 2 of In's 2 kinds (6 O at a mean 2.19 Å in the crystal) and site 2 of In's 2 kinds (6 O at a mean 2.19 Å in the crystal). Its own record has further notes.", "DD-r²SCAN": 0.01, "HISS": 0.03}, {"member": "(+2/+1)", "note": "It lies on site 2 of In's 2 kinds (6 O at a mean 2.19 Å in the crystal) and site 2 of In's 2 kinds (6 O at a mean 2.19 Å in the crystal). Its own record has further notes. HSE06's and DD-r²SCAN's rest on an extended curve.", "HSE06": 0.03, "DD-r²SCAN": 0.01, "HISS": 0.0}, {"member": "(+1/0)", "note": "It lies on site 2 of In's 2 kinds (6 O at a mean 2.19 Å in the crystal) and site 2 of In's 2 kinds (6 O at a mean 2.19 Å in the crystal). 0 is never the stable charge. Its own record has further notes. HSE06's, DD-r²SCAN's and r²SCAN's rest on an extended curve.", "HSE06": 0.07, "r²SCAN": 0.02}, {"member": "(-1/-2)", "note": "It lies on site 1 of In's 2 kinds (6 O at a mean 2.18 Å in the crystal) and site 2 of In's 2 kinds (6 O at a mean 2.19 Å in the crystal). -1 is never the stable charge. Its own record has further notes. HSE06's, DD-r²SCAN's and HISS's rest on an extended curve.", "HSE06": 0.08}]}]}